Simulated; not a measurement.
{"formula": "Ni2ZrSn", "space_group": "Fm-3m", "property": "sound speeds, the Debye temperature, and rough estimates of the thermal conductivity", "method": {"name": "Christoffel's equation for sound, starting from the crystal as relaxed in rVV10", "program": "VASP 6.6.1", "run_in": "rVV10", "by_quantity": ["Debye temperature, longitudinal speed of sound, transverse speed of sound: rVV10, from the elastic constants"], "in_general": "The elastic constants, from strained cells in the ground state's own method, give the speeds and the Debye temperature. Cahill's model gives the conductivity of a glass, and Slack's formula a rough one for the crystal, with no scattering calculated and the anharmonicity guessed from Poisson's ratio. In our test on 51 measured crystals, with r²SCAN's elastic constants, Slack's was typically off by a factor of 2.6, either way. The ground state's own program gives the stresses. Our own scripts fit the elastic constants to them, and apply the published formulas."}, "values": {"longitudinal_sound_speed_of_a_polycrystal_in_km/s": 4.92, "shear_sound_speed_of_a_polycrystal_in_km/s": 2.32, "Debye_mean_of_the_sound_speeds_in_km/s": 2.58, "highest_sound_speed_in_any_direction_in_km/s": 5.27, "lowest_sound_speed_in_any_direction_in_km/s": 1.72, "acoustic_impedance_of_a_polycrystal_in_MRayl": 41.8, "Debye_temperature_from_the_elastic_constants_in_K": 304, "least_lattice_thermal_conductivity_at_300_K_by_Cahill's_model_in_W/(m_K)": 0.76, "lattice_thermal_conductivity_at_300_K_by_Slack's_formula_in_W/(m_K)": null}, "structure": {"cell": {"a": 6.351}, "sites": [["Ni", "8c", 0.25, 0.25, 0.25], ["Zr", "4a", 0, 0, 0], ["Sn", "4b", 0.5, 0.5, 0.5]], "relaxed_in": "rVV10", "starting_structure": "a measured one from the Crystallography Open Database"}, "notes_on_the_results": {"notes": ["Sound, from the elastic constants by VASP's rVV10: in a polycrystal 4.92 km/s lengthwise and 2.32 in shear, from a bulk modulus of 145 GPa, a shear modulus of 45.8 GPa and a density of 8.49 g/cm³. Its acoustic impedance is 41.8 MRayl.", "The three waves' speeds in km/s are 4.58, 2.84 and 2.84 along a. Over all directions they range from 1.72 to 5.27.", "Debye temperature: 304 K, from a mean speed of 2.58 km/s, which is over the single crystal's directions and weights the slowest waves most.", "Cahill's model gives 0.76 W/(m K) at 300 K for the conductivity that its lattice would have as a glass, which is roughly the least that it could have.", "In rVV10 it is a metal, whose electrons carry and scatter heat, so Slack's estimate is left out."]}, "run_times": {"this_calculation": ["The learned potential PET-OMat, finite-difference Hessian to precondition DFT's relaxation, 2 runs (4 atoms): 10 to 11 s each on 4 vCPUs (Intel Xeon).", "VASP, rVV10 relaxation in a fixed cell for the elastic constants, 2 runs (4 atoms, 17×17×17 k-mesh, 3 steps): 11 to 15 min each on 16 vCPUs.", "Together these used 6.9 vCPU-hours."]}}